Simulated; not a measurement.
{"formula": "Nd2O3", "space_group": "P-3m1", "property": "refractive index and optical absorption", "method": {"name": "r²SCAN by independent particles, moved to HSE06's gap, without excitons, local fields, phonons or spin–orbit coupling", "program": "our DFT code"}, "notes": ["The 4f electrons of Nd are held in the core, so every transition from or to them is missing, and the real crystal can absorb light below these onsets.", "The remaining notes are on the crystal's structure and ground state.", "A real form can lie above another if it is made at high pressure or temperature. DFT can also misrank two forms, as r²SCAN puts rutile above anatase, and hcp Co above bcc.", "Nd is calculated as trivalent, with its 4f electrons held in the core, so their moment and levels are left out. Its PAW file is pslibrary's, regenerated with an added f projector that was set by agreement with VASP.", "The gap in r²SCAN is usually too narrow, but the 4f levels that are left out, above all Pr's and Tb's, can really lie inside a wide gap, and make the real one narrower still."], "caution": "The crystal's structure or ground state is in some doubt; see the notes after the results.", "values": {"refractive_index_at_long_wavelengths": 2.03, "electronic_permittivity": 4.11, "refractive_index_at_589_nm": 2.07, "refractive_index_at_589_nm_by_polarisation": {"across c": 2.08, "along c": 2.04}, "birefringence_at_long_wavelengths": 0.031, "birefringence_at_589_nm": 0.032, "abbe_number": 40, "onset_of_direct_absorption_at_1_per_μm_eV": 5.9, "onset_above_band_gap_eV": 0.64, "onset_of_direct_absorption_at_10_per_μm_eV": 6.05, "direct_absorption_at_589_nm_per_μm": 0, "efficiency_of_an_ideal_solar_cell_0.5_μm_thick_by_direct_absorption_percent": 0.0}, "measured": ["The measured optical gap is 4.7 eV, at an unstated temperature, on a single crystal, taken here to be of the form with space group P-3m1 (quoted by Boust et al., arXiv:2110.00400, 2021). The calculation holds the 4f electrons of Nd in the core, and so leaves out their levels, which may set a measured gap.", "A measured optical gap includes the effect of vibrations, which usually narrow it, by as much as 1 eV in the widest gaps. The exciton's binding lowers it too, and only some calculations include that. It can lie above a calculated one where the gap is indirect or forbidden, or where it is read from a Tauc plot, which depends on the kind of transition that is assumed.", "Measured: refractive index 2.1 (7-coordinated Nd, at 589 nm, mean over crystal directions if anisotropic).", "Measured: refractive index 2.11 (A, at 589.3 nm, in the basal plane).", "Measured: refractive index 2.1 (A, at 589.3 nm, along c).", "Measured: refractive index 2 (at 589 nm).", "Measured: refractive index 1.95 (at 2000 nm)."], "structure": {"cell": {"a": 3.851, "c": 6.03}, "sites": [["Nd", "2d", "1/3", "2/3", 0.2478], ["O", "1a", 0, 0, 0], ["O", "2d", "1/3", "2/3", 0.6454]], "relaxed_in": "r²SCAN", "starting_structure": "a calculated one from the Materials Project"}, "ground_state": {"method": "r²SCAN", "program": "our DFT code", "energy_above_hull_meV_per_atom": 6, "magnetic_order_without_4f_moments": "none"}, "notes_on_the_results": {"notes": ["Every transition is moved up by 1.05 eV, which makes the least direct gap 5.67 eV, as in HSE06. The band gap in HSE06 is 5.26 eV, and without phonons nothing is absorbed between the two.", "The transition across r²SCAN's least direct gap, at K, is weak: its Kane energy 2|p|²/m is 0.10 eV, as a mean over polarisations (0.00 across c and 0.29 along c). The first transition at that point whose mean Kane energy is 1 eV or more lies 1.49 eV higher.", "Some polarisation reaches 1 per μm at 5.81 eV, and at 5.91 eV all of them do, a spread of 0.10 eV. By axis, it is first reached at 5.91 eV across c and 5.81 eV along c.", "Up to 13 eV, the mean ε₂, smoothed, has peaks of 7.6 at 8.5 eV and 7.8 at 11.1 eV.", "The onsets share the error of HSE06's gap. In our tests on crystals other than halides to which it gave 4 to 6 eV, HSE06 missed 14 measured band gaps by 0.4 eV on average, nearly always too narrow, and 28 edges of absorption by as much, either way.", "The remaining notes are on the crystal's structure and ground state.", "The crystal lies 6 meV per atom above another structure of this formula, a measured one (COD 1537846) in space group Ia-3."], "on_the_method": {"known_error": "We have no test with 4f electrons held in the core, and in our tests on 54 other crystals with direct gaps over 1.2 eV, it missed the refractive index measured below the gap by 3% on average."}}, "run_times": {"this_property": ["Our DFT code, HSE06 single point with band energies (5 atoms, 75 k-points, bands at 7 k-points): 36 s on 16 vCPUs (AMD EPYC).", "Our DFT code, r²SCAN single point with independent-particle optics, 2 runs (5 atoms, 288 k-points): 6 s (1 k-point for the optics, 21 empty bands) and 41 s (27 empty bands) on 4 vCPUs (AMD EPYC).", "Together these used 13 vCPU-minutes."]}}